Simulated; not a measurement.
{"what": "The passage of one Al atom through monolayer 1H-MoS₂ with two S vacancies, one in each face and as close as they can be, at 4% biaxial tension.", "series": ["Metals through monolayer 1H-MoS₂ with two S vacancies, one in each face and as close as they can be, at 4% biaxial tension (the metal changes)", "Al through monolayer 1H-MoS₂ with two S vacancies, one in each face and as close as they can be, under biaxial tension (the strain changes)"], "method": "Plane-wave PAW DFT in our DFT code, with a smooth cutoff about 450 eV, Gaussian smearing of 0.01 eV, a dipole correction and a search for lower electronic states at each minimum and top. Structures, and every value that names no other method, are from r²SCAN+rVV10 on Γ alone, at its own lattice constant. The values of HSE06+rVV10, rev-vdW-DF2, RPBE are single points at those structures, and not their own minima or saddles. HSE06's rVV10 has our DFT code's own fitted damping. RPBE has no dispersion. Each value under energies includes the change that r²SCAN+rVV10 gave on a Γ-centred 3×3 k-mesh. The periodic cell is neutral, with one guest, and the sheet free-standing, with no substrate, metal film or field. Energies are static, with no zero-point or thermal terms, and with collinear spin and no spin–orbit coupling.", "search": "The learned potential PET-MAD-S 1.6 proposed the structures: it dropped the atom on up to ten spots of each face (or of one, where they're alike) and put it at 16 random places in the sheet, all within 2.5 Å of the defect's middle, and relaxed 13 ways through, of which 3 had their minima relaxed in DFT. The minima and tops given here were then relaxed in r²SCAN+rVV10, with every atom free and the cell fixed, the tops by a climbing elastic band. The atom was also dropped into the widest channel in r²SCAN+rVV10 itself. The path is the lowest over all those hops, which may be joined through copies by symmetry. Hops that looked far lower than the highest weren't climbed. No path was tried on which the atom stays behind in place of one of the sheet's, so a lower route may exist. The landings and the path were chosen on the coarser k-mesh. In choosing the deepest minimum, one more within 0.15 eV of the lowest was also compared on the finer one.", "lab_check": "The barriers are unchecked, as we found no measured one for a metal's passage through a known opening. Against related measurements, mostly on supported sheets or bulk crystals, r²SCAN+rVV10 missed two of our marks. Taking a top under the free atom's energy plus 0.3 eV as passable, it gave 4 of 5 reported outcomes (3 of them inferred with DFT's help), but not the only one that was blocked, Au at bilayer silica. For K on graphene it gave a binding 46% (0.46 eV) stronger, and a height just over 7% lower, than those on graphite, against marks of 25% and 7%. It met our marks on 6 bond lengths in graphene's holes (1.2% off on average; 4 are EXAFS fits of N-doped carbon powders) and on adatoms' sites and magnetism (5 of 6 right, but not Co's site).", "known_errors": "The search can miss a lower path or minimum. A second one, with other random starts and twice the effort, moved 5 of 58 random cases' barriers by over 0.1 eV: one down by 0.4 eV (53%), and four up by 8 to 14%. Another learned potential led DFT to a barrier over 0.1 eV lower in 2 of 27 (by 4 to 5%), and to such a deeper minimum in 1 of 28 (by 7% of its binding). Cells about twice as large moved 10 barriers by 0.05 eV on average (1.5% of their mean, but 45% of the smallest), and their binding energies by up to 7%, though the cases that depend most on the k-mesh weren't among them. In 4 cases VASP, on the same structures, differed by up to 0.02 eV in the barrier (at most 8%) and up to 0.13 eV in the binding energy (29% of that one).", "definitions": "A minimum counts if the guest has pulled none of the sheet's atoms from its place and lies within 3.3 Å of the defect's axis, or else only where no other was found. A landing is the lowest such one that an atom dropped from that side relaxed into, which can lie within the sheet, or at which the proposed paths stopped at over 2.1 Å from the middle on that side, if the way from there has the same top. A barrier is the path's top over that landing, so it leaves out the energy to get away again afterwards. The binding energy is the free atom's and the empty sheet's, less that of the deepest minimum that counts, which needn't lie on the path. A height is over the sheet's middle plane, as that lies about the atom. The solid metal is fcc Al.", "empty_sheet": {"cell": "Mo27S52", "unstrained_lattice_constant_A": 3.172, "faces_are_alike": true, "widest_straight_channel_radius_to_the_nuclei_A": 1.82, "cell_moment_muB": {"r²SCAN+rVV10": 0.0, "HSE06+rVV10": 0.0, "rev-vdW-DF2": 0.0, "RPBE": 0.0}, "highest_filled_and_lowest_empty_level_from_the_upper_vacuum_eV": {"r²SCAN+rVV10": [-5.85, -5.18], "HSE06+rVV10": [-6.15, -5.05]}, "about": "This is the lowest form that was found from starts near the plain cut. One whose atoms have hopped to other sites could be lower.", "largest_move_as_the_opening_relaxed_A": 0.15}, "free_atom_moment_muB": {"r²SCAN+rVV10": 1.0, "HSE06+rVV10": 1.0, "rev-vdW-DF2": 1.0, "RPBE": 1.0}, "energies": {"barrier_from_above_eV": {"r²SCAN+rVV10": 1.32, "HSE06+rVV10": 1.04, "rev-vdW-DF2": 1.73, "RPBE": 1.8}, "binding_energy_eV": {"r²SCAN+rVV10": 3.65, "HSE06+rVV10": 4.19, "rev-vdW-DF2": 3.24, "RPBE": 2.66}, "top_over_the_free_atom_eV": {"r²SCAN+rVV10": -2.33, "HSE06+rVV10": -3.14, "rev-vdW-DF2": -1.51, "RPBE": -0.86}, "deepest_minimum_over_the_solid_metal_eV": {"r²SCAN+rVV10": 0.09}, "top_over_the_solid_metal_eV": {"r²SCAN+rVV10": 1.41}, "deepest_minimum_over_an_adatom_on_the_perfect_sheet_eV": {"r²SCAN+rVV10": -1.46, "HSE06+rVV10": -1.81, "rev-vdW-DF2": -1.16, "RPBE": -1.07}, "top_over_an_adatom_on_the_perfect_sheet_eV": {"r²SCAN+rVV10": -0.14, "HSE06+rVV10": -0.77, "rev-vdW-DF2": 0.57, "RPBE": 0.73}}, "agreement": {"barrier_from_above": "The 4 functionals span 0.76 eV (58% of r²SCAN+rVV10's value), and agree on the sign.", "binding_energy": "The 4 functionals span 1.53 eV (42% of r²SCAN+rVV10's value), and agree on the sign.", "top_over_the_free_atom": "The 4 functionals span 2.28 eV (98% of r²SCAN+rVV10's value), and agree on the sign."}, "rates": {"about": "log₁₀ of the passages a second of an atom at the upper landing, by Arrhenius's law with an assumed, and not calculated, attempt frequency of 10¹³ per second. It leaves out getting away on the far side, and the atom's leaving by easier ways.", "at_100_C": {"r²SCAN+rVV10": -4.8, "HSE06+rVV10": -1.0, "rev-vdW-DF2": -10.4, "RPBE": -11.3, "spread_in_decades": 10.3}, "at_400_C": {"r²SCAN+rVV10": 3.1, "HSE06+rVV10": 5.2, "rev-vdW-DF2": 0.0, "RPBE": -0.5, "spread_in_decades": 5.7}}, "landing_from_above": {"height_A": 1.41, "nearest_neighbours_A": {"Mo": [2.46, 2.55, 2.55]}, "guest_hirshfeld_moment_muB": 0.09, "guest_bader_charge_e": 1.18, "largest_move_of_a_sheet_atom_A": 0.4, "cell_moment_muB": {"r²SCAN+rVV10": 1.0, "HSE06+rVV10": 1.0, "rev-vdW-DF2": 1.0, "RPBE": 1.0}, "highest_filled_and_lowest_empty_level_from_the_upper_vacuum_eV": {"r²SCAN+rVV10": [-5.7, -5.33], "HSE06+rVV10": [-6.01, -5.2]}}, "top_of_the_path": {"height_A": 0.0, "nearest_neighbours_A": {"Mo": [2.43, 2.43, 2.43]}, "guest_hirshfeld_moment_muB": 0.07, "guest_bader_charge_e": 1.3, "largest_move_of_a_sheet_atom_A": 0.69, "cell_moment_muB": {"r²SCAN+rVV10": 1.0, "HSE06+rVV10": 1.0, "rev-vdW-DF2": 3.0, "RPBE": 1.0}, "highest_filled_and_lowest_empty_level_from_the_upper_vacuum_eV": {"r²SCAN+rVV10": [-5.68, -5.34], "HSE06+rVV10": [-5.94, -5.28]}, "energy_of_bending_the_sheet_alone_eV": 2.12}, "path": {"about": "From above to below, in r²SCAN+rVV10, without the finer mesh. Energies count from the landing from above, and the images' include the smearing's entropy.", "steps": [{"minimum_eV": 0.0, "height_A": 1.41, "nearest_neighbours_A": {"Mo": [2.46, 2.55, 2.55]}}, {"hop": "climbed", "top_eV": 1.34, "images_height_A": [1.41, 0.87, 0.0, -0.56, -1.06, -1.39], "images_eV": [0.0, 0.44, 1.34, 0.97, 0.21, 0.0], "images_cell_moment_muB": [1.0, 1.0, 1.0, 1.0, 1.0, 1.0]}, {"minimum_eV": 0.0, "height_A": -1.41, "nearest_neighbours_A": {"Mo": [2.46, 2.55, 2.55]}}], "crosses_this_far_from_the_axis_A": 0.0, "higher_paths_tops_eV": [1.38, 1.39]}, "structures": {"about": "Cartesian positions in Å, from r²SCAN+rVV10, of the guest and of 24 of the sheet's atoms about its way.", "cell": [[14.847, 8.572, 0.0], [-14.847, 8.572, 0.0], [0.0, 0.0, 17.0]], "empty": ["Mo 3.23 -1.87 0.00", "Mo 1.52 0.88 0.00", "S 3.18 0.02 1.52", "S 3.18 0.02 -1.52", "Mo 4.91 0.96 0.00", "Mo -1.52 0.88 0.00", "Mo -3.28 3.77 0.00", "S -1.61 2.75 1.52", "S -1.61 2.75 -1.52", "Mo 0.00 3.73 0.00", "S 1.61 2.75 1.52", "S 1.61 2.75 -1.52", "Mo 3.28 3.77 0.00", "Mo -1.62 -4.73 0.00", "Mo -3.23 -1.87 0.00", "S -1.57 -2.77 1.52", "S -1.57 -2.77 -1.52", "Mo 1.62 -4.73 0.00", "Mo 0.00 -1.75 0.00", "S 1.57 -2.77 1.52", "S 1.57 -2.77 -1.52", "Mo -4.91 0.96 0.00", "S -3.18 0.02 1.52", "S -3.18 0.02 -1.52"], "landing_from_above": ["Al -0.13 0.08 1.42", "Mo 3.30 -1.91 0.01", "Mo 1.80 0.95 0.01", "S 3.35 0.00 1.54", "S 3.33 -0.03 -1.53", "Mo 4.98 0.94 -0.01", "Mo -1.86 1.08 0.00", "Mo -3.33 3.86 -0.01", "S -1.72 2.91 1.55", "S -1.66 2.91 -1.53", "Mo -0.02 3.78 0.03", "S 1.67 2.82 1.54", "S 1.63 2.83 -1.50", "Mo 3.30 3.81 0.00", "Mo -1.65 -4.76 0.00", "Mo -3.28 -1.88 0.03", "S -1.61 -2.86 1.54", "S -1.63 -2.83 -1.50", "Mo 1.68 -4.79 -0.01", "Mo 0.08 -2.03 0.01", "S 1.68 -2.90 1.54", "S 1.69 -2.87 -1.53", "Mo -5.00 0.95 -0.01", "S -3.38 0.04 1.55", "S -3.35 -0.02 -1.53"], "top_of_the_path": ["Al 0.00 0.01 0.00", "Mo 3.31 -1.91 0.00", "Mo 2.11 1.22 0.00", "S 3.45 -0.01 1.56", "S 3.45 -0.01 -1.56", "Mo 5.07 0.92 0.00", "Mo -2.11 1.22 0.00", "Mo -3.33 3.93 0.00", "S -1.72 2.98 1.56", "S -1.72 2.98 -1.56", "Mo 0.00 3.82 0.00", "S 1.72 2.98 1.56", "S 1.72 2.98 -1.56", "Mo 3.33 3.93 0.00", "Mo -1.73 -4.85 0.00", "Mo -3.31 -1.91 0.00", "S -1.73 -2.98 1.55", "S -1.73 -2.98 -1.55", "Mo 1.73 -4.85 0.00", "Mo 0.00 -2.42 0.00", "S 1.73 -2.98 1.55", "S 1.73 -2.98 -1.55", "Mo -5.07 0.92 0.00", "S -3.45 -0.01 1.56", "S -3.45 -0.01 -1.56"]}, "run_times": ["relaxation with r²SCAN+rVV10 in our DFT code (3 atoms): 6 s on 8 vCPUs (AMD EPYC).", "starting structures, relaxed by the learned potential PET-MAD-S 1.6 (79 atoms): 63 s on 4 vCPUs (AMD EPYC).", "r²SCAN+rVV10 relaxations in our DFT code, with searches for lower electronic states, 19 runs (79 to 80 atoms): 174 to 722 s each on 16 vCPUs (AMD EPYC, Intel Xeon).", "a search for resting places and paths, by the learned potential PET-MAD-S 1.6 (80 atoms): 573 s on 8 vCPUs (AMD EPYC).", "r²SCAN+rVV10 climbing elastic band in our DFT code, with a search for lower electronic states at its top, 3 runs (80 atoms): 822 to 1,600 s each on 16 vCPUs (AMD EPYC).", "single points in our DFT code, with searches for lower electronic states, by r²SCAN+rVV10, rev-vdW-DF2, RPBE, 5 runs (1 to 80 atoms): 148 to 988 s each on 16 vCPUs (AMD EPYC, Intel Xeon 6975P-C).", "HSE06+rVV10 single point in our DFT code, started from r²SCAN+rVV10's, with searches for lower electronic states, 4 runs (1 to 80 atoms): 21 to 59 s each on one H200.", "single points in our DFT code, with searches for lower electronic states, by r²SCAN+rVV10 (79 atoms): 262 s on 16 vCPUs (AMD EPYC).", "r²SCAN+rVV10 relaxation of the solid metal in our DFT code (1 atoms): 6 s on 8 vCPUs (AMD EPYC)."]}